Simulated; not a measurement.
{"formula": "SrMgO2", "space_group": "Pnma", "property": "refractive index and optical absorption", "method": {"name": "r²SCAN by independent particles, moved to HSE06's gap, without excitons, local fields, phonons or spin–orbit coupling", "program": "dft", "known_error": "In our tests on 54 crystals with direct gaps over 1.2 eV, it missed the refractive index measured below the gap by 3% on average, while Abbe numbers were about a quarter too high, and absorption near the edge was often only half the measured."}, "notes": ["The onsets rest on HSE06's gap, which is too narrow in such oxides, and leave out excitons, which lower a real edge and so take back some of that error: little of it in MgO, and more than all of it in cubic Li₂O.", "The remaining notes are on the crystal's structure and ground state.", "The gap in r²SCAN is typically 20 to 30% too narrow, by our tests."], "caution": "The crystal's structure or ground state is in some doubt; see the notes after the results.", "values": {"refractive_index_at_long_wavelengths": 1.78, "electronic_permittivity": 3.16, "refractive_index_at_589_nm": 1.8, "refractive_index_at_589_nm_by_polarisation": {"along a": 1.8, "along b": 1.8, "along c": 1.81}, "birefringence_at_long_wavelengths": 0.008, "birefringence_at_589_nm": 0.007, "abbe_number": 43, "onset_of_direct_absorption_at_1_per_μm_eV": 5.32, "onset_above_band_gap_eV": 0.07, "onset_of_direct_absorption_at_10_per_μm_eV": 6.11, "direct_absorption_at_589_nm_per_μm": 0, "efficiency_of_an_ideal_solar_cell_0.5_μm_thick_by_direct_absorption_percent": 0.0}, "structure": {"cell": {"a": 5.828, "b": 3.35, "c": 11.313}, "sites": [["Sr", "4c", 0.1723, 0.25, 0.1309], ["Mg", "4c", 0.3152, 0.25, 0.8685], ["O", "4c", 0.0712, 0.25, 0.7435], ["O", "4c", 0.25, 0.25, 0.4585]], "relaxed_in": "r²SCAN", "starting_structure": "a calculated one from the Open Quantum Materials Database"}, "ground_state": {"method": "r²SCAN", "program": "dft", "energy_above_hull_meV_per_atom": 104, "magnetic_order": "none"}, "notes_on_the_results": {"notes": ["Every transition is moved up by 0.87 eV, which makes the least direct gap 5.25 eV, as in HSE06. That is also its band gap.", "The transition across r²SCAN's least direct gap, at Γ, is allowed: its Kane energy 2|p|²/m is 1.81 eV, as a mean over polarisations (5.4 along a, 0.00 along b and 0.00 along c). Another strong transition lies only 0.07 eV higher, and isn't counted.", "Some polarisation reaches 1 per μm at 5.26 eV, and at 5.59 eV all of them do, a spread of 0.33 eV. By axis, it is first reached at 5.26 eV along a, 5.59 eV along b and 5.34 eV along c.", "Up to 12 eV, the mean ε₂, smoothed, has a peak of 4.2 at 9.1 eV.", "The remaining notes are on the crystal's structure and ground state.", "Started from a learned potential's guess instead, DFT relaxes the crystal into another form, with space group Pnma and 13.22 Å³ per atom, which is 17 meV per atom lower, and which the energy above the hull doesn't count."]}, "run_times": {"this_property": ["HSE06 single point with band energies (16 atoms, 30 k-points, bands at 6 k-points): 16 s on 16 vCPUs (AMD EPYC).", "r²SCAN single point with independent-particle optics, 2 runs (16 atoms, 80 k-points): 17 s (1 k-point for the optics, 48 empty bands) and 5.6 min (68 empty bands) on 4 vCPUs (AMD EPYC).", "Together these used 28 vCPU-minutes."]}}